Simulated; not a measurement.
{"formula": "CaLaSi", "space_group": "Pnma", "property": "plasma frequency and Fermi velocity", "method": {"name": "r²SCAN", "program": "The DFT code and BoltzTraP2 26.3.1", "known_error": "In our tests on 28 metals, its plasma frequencies missed the measured ones by 13% in the median and were mostly too high, most of all in the magnets Fe and FeSn, at 1.7 and 2.6 times the measured."}, "notes": ["BoltzTraP2 interpolated the bands from 272 irreducible k-points. The sums over the Fermi surface are at 300 K, without spin–orbit coupling. The plasma frequency is Drude's, unscreened. All electrons are taken to have one mean free path λ, which isn't calculated. Correlations that make electrons heavier are left out.", "These are the figures of the magnetic order that is given, and can change much with that order.", "The remaining notes are on the crystal's structure and ground state.", "r²SCAN can give a metal moments that are too large, or that the real one lacks, and can choose the wrong order."], "caution": "Some of these results are doubtful; see the notes after them.", "values": {"plasma_frequency_eV": 1.1, "rms_fermi_velocity_1e5_m_per_s": 2.25, "resistivity_times_mean_free_path_1e-16_ohm_m2": 104, "lowest_plasma_frequency_eV": 0.7, "highest_plasma_frequency_eV": 1.3, "resistivity_times_mean_free_path_along_best_axis_1e-16_ohm_m2": 81.6, "resistivity_times_mean_free_path_along_worst_axis_1e-16_ohm_m2": 175, "spin_polarisation_of_current_percent": 47}, "structure": {"cell": {"a": 8.036, "b": 4.565, "c": 9.43}, "sites": [["Ca", "4c", 0.1439, 0.25, 0.0637], ["La", "4c", 0.0305, 0.25, 0.6655], ["Si", "4c", 0.2608, 0.25, 0.3698]], "relaxed_in": "r²SCAN", "starting_structure": "a calculated one from the Alexandria database"}, "ground_state": {"method": "r²SCAN", "program": "dft", "energy_above_hull_meV_per_atom": 56, "magnetic_order": "ferromagnetic"}, "notes_on_the_results": {"notes": ["The plasma frequency is 1.30 eV along b, 1.21 along c and 0.70 along a, with a root mean square of 1.10.", "The resistivity times λ is 81.6 × 10⁻¹⁶ Ω m² along c, 91.5 along b and 175 along a, with a harmonic mean of 104.", "The mean plasma frequency is 0.95 eV for the majority spin and 0.57 eV for the minority spin, which add in squares. In these sums the two spins have 0.24 and 0.02 states per eV and atom, with root-mean-square velocities of 2.01 and 4.22 × 10⁵ m/s. With one relaxation time, the current's spin polarisation is 47%, in favour of the majority spin.", "In this method it has few carriers, whose number rests on a slight overlap of the bands, so these figures are only rough."]}, "run_times": {"this_property": ["r²SCAN single point with band energies, 5 runs (12 atoms, 256 k-points, spin-polarised): from 29 s (bands at 117 k-points) to 85 s (bands at 320 k-points) on 16 vCPUs, summing to 5.1 min.", "BoltzTraP2, band interpolation and Boltzmann transport, 3 runs (12 atoms, 12 bands): from 4 s (272 irreducible k-points) to 8 s (117 irreducible k-points) on 4 vCPUs (Intel Xeon), summing to 19 s.", "Together these used 83 vCPU-minutes."]}}